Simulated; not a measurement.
{"formula": "Ba2Pd(PO4)2", "space_group": "C2/m", "property": "Seebeck coefficient against doping and temperature", "of": {"carriers": "holes"}, "method": {"name": "Boltzmann equation at a constant relaxation time, on HSE06's bands with spin–orbit coupling, as our own script fitted them to its levels and r²SCAN's", "program": "The DFT code and BoltzTraP2 26.3.1", "known_error": "In our only tests with gaps over 1 eV in r²SCAN, on three oxides and TiCoSb, whose gaps reach 2.2 eV, it fell short of all 14 measured coefficients, typically by a third."}, "notes": ["BoltzTraP2 interpolated the bands from 205 k-points that symmetry leaves distinct, and misses further points near the edges by about 1 meV.", "Each mass is that of one parabolic band with as many holes and the same conductivity or Seebeck coefficient.", "While one sign of carrier conducts, the coefficient depends on how the relaxation time changes with energy, and not on its length. The second set of values has scattering in proportion to the density of states, which in doped crystals missed measurements by more, nearly always falling short, and sometimes had the wrong sign.", "Doping only moves the Fermi level in the static crystal's bands, which is crude at 10²¹ per cm³. Phonon drag and polarons are left out, and whether the crystal can be so doped or so heated isn't calculated.", "The remaining notes are on the crystal's structure and ground state.", "In our tests on compounds of Rh, Ir, Pd, Pt or Au with oxygen or a halogen, the gap in r²SCAN was typically 30 to 50% narrower than HSE06's, which may itself be too wide."], "caution": "Some of these results are doubtful; see the notes after them.", "values": {"net_doping_per_cm3": [1e+18, 1e+19, 1e+20, 1e+21], "seebeck_coefficient_microvolt_per_K": {"300 K": [751, 552, 353, 147], "600 K": [781, 582, 383, 178], "900 K": [799, 601, 402, 199]}, "seebeck_coefficient_with_scattering_by_density_of_states_microvolt_per_K": {"300 K": [784, 586, 387, 180], "600 K": [793, 595, 395, 185], "900 K": [798, 599, 400, 193]}, "seebeck_coefficient_by_axis_microvolt_per_K": {"best conducting": {"300 K": [752, 554, 355, 148], "600 K": [780, 582, 382, 177], "900 K": [798, 599, 400, 197]}, "second": {"300 K": [703, 505, 307, 116], "600 K": [811, 613, 416, 236], "900 K": [864, 666, 468, 273]}, "third": {"300 K": [679, 481, 281, 72], "600 K": [787, 588, 392, 216], "900 K": [842, 643, 446, 255]}}, "conductivity_over_relaxation_time_1e18_per_ohm_m_s": {"300 K": [0.0058, 0.058, 0.58, 5.7], "600 K": [0.0053, 0.053, 0.53, 5.1], "900 K": [0.0045, 0.045, 0.44, 4.2]}, "conductivity_over_relaxation_time_by_axis_1e18_per_ohm_m_s": {"best conducting": {"300 K": [0.017, 0.17, 1.7, 17], "600 K": [0.016, 0.16, 1.5, 15], "900 K": [0.013, 0.13, 1.3, 12]}, "second": {"300 K": [0.0003, 0.003, 0.029, 0.22], "600 K": [0.00024, 0.0024, 0.024, 0.23], "900 K": [0.00026, 0.0026, 0.026, 0.27]}, "third": {"300 K": [0.00021, 0.0021, 0.02, 0.13], "600 K": [0.00014, 0.0014, 0.014, 0.12], "900 K": [0.00013, 0.0013, 0.013, 0.13]}}, "fermi_level_below_the_valence_band_top_eV": {"300 K": [-0.18, -0.12, -0.06, 0.02], "600 K": [-0.39, -0.27, -0.15, -0.01], "900 K": [-0.61, -0.43, -0.25, -0.06]}, "conductivity_mass_in_electron_masses": {"300 K": [4.8, 4.8, 4.8, 4.9], "600 K": [5.3, 5.3, 5.3, 5.5], "900 K": [6.3, 6.3, 6.3, 6.7]}, "seebeck_mass_in_electron_masses": {"300 K": [7.3, 7.3, 7.2, 5.9], "600 K": [4.6, 4.6, 4.6, 4.0], "900 K": [3.6, 3.6, 3.5, 3.2]}, "highest_power_factor_over_relaxation_time_1e10_W_per_m_K2_s": {"300 K": 13, "600 K": 16, "900 K": 17}, "doping_at_that_power_factor_per_cm3": {"300 K": 7e+20, "600 K": 9e+20, "900 K": 1e+21}, "seebeck_coefficient_at_that_power_factor_microvolt_per_K": {"300 K": 186, "600 K": 193, "900 K": 199}, "gap_of_these_bands_eV": 3.6}, "structure": {"cell": {"a": 12.248, "b": 5.196, "c": 6.909, "beta": 104.83}, "sites": [["Ba", "4i", 0.3283, 0, 0.2867], ["Pd", "2a", 0, 0, 0], ["P", "4i", 0.3644, 0, 0.7949], ["O", "4i", 0.2446, 0, 0.6554], ["O", "4i", 0.453, 0, 0.6777], ["O", "8j", 0.1274, 0.2598, 0.0648]], "relaxed_in": "r²SCAN", "starting_structure": "a calculated one, made by putting other elements into a structure from the Materials Project or the Crystallography Open Database and relaxing it with the learned potential PET-OMat"}, "ground_state": {"method": "r²SCAN", "program": "dft", "energy_above_hull_meV_per_atom": 6, "magnetic_order": "none"}, "notes_on_the_results": {"notes": ["The bands are r²SCAN's, corrected by a fit to HSE06's own levels at 42 k-points. Near the edges the fit misses a point that is left out of it by about 4 meV, on average.", "The bands have a gap of 3.60 eV, against a gap of 1.91 eV in r²SCAN with spin–orbit coupling.", "Within 0.3 eV of their top, the valence bands have maxima at the zone-boundary point k = (0.5, 0.5, 0) (one valley) and at a point near k = (0.99, 0.39, −0.5) (2 valleys, 0.18 eV lower). Here k is in the reciprocal axes of the conventional cell. Valleys with a barrier of under 15 meV between them count as one.", "The values without an axis are for grains of all orientations side by side. In so low a symmetry the axes are the conductivity's principal ones, which are found anew at each doping and temperature. It can conduct under 5% as well along the second and along the third as it does at best, so the coefficient there is of little use.", "The highest power factor is sought among the dopings of 10¹⁷ to 10²¹ per cm³ that give the coefficient the carriers' own sign, and leave the Fermi level within 0.5 eV of the gap. At 900 K it is still rising at one of those limits."]}, "run_times": {"this_property": ["r²SCAN+SOC single point with band energies, 4 runs (13 atoms, 48 k-points): from 11 s (bands at 12 k-points) to 37 s (bands at 156 k-points) on 16 vCPUs (AMD EPYC), summing to 83 s.", "Gaussian-process model of a hybrid's correction to the bands, 3 runs: 1 to 2 s each on 4 vCPUs (AMD EPYC), summing to 4 s.", "HSE06+SOC single point with band energies, 2 runs (13 atoms, 30 k-points, light settings): 83 s (bands at 12 k-points) and 89 s (bands at 18 k-points) on 16 vCPUs (AMD EPYC).", "BoltzTraP2, band interpolation and Boltzmann transport (13 atoms, 6 bands, 205 irreducible k-points): 4 s on 4 vCPUs (AMD EPYC).", "BoltzTraP2, band interpolation and search for valleys (13 atoms, 6 bands, 205 irreducible k-points): 2 s on 4 vCPUs (AMD EPYC).", "Together these used 69 vCPU-minutes."]}}